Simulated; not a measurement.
{"formula": "Mg7Ag2Au2", "space_group": "Imm2", "property": "Bader charges", "method": {"name": "r²SCAN, with Bader's analysis of the density", "program": "our DFT code", "known_error": "In our tests on over 100 crystals, our DFT code's and VASP's mean charges of an element differed by 0.01 e in the median, and by about 0.3 e at most, in perchlorates, where our DFT code's match a calculation with all the electrons."}, "notes": ["Sites are numbered by element in the order of the structure's list, and are given only where an element's atoms differ by 0.05 e or more.", "A Bader charge is not an oxidation state: in a salt it's usually smaller, and in an alloy it also counts how the atoms share the space.", "Our own script averages the atoms' charges, and gives any maximum of the density on a bond between two like atoms of a non-metal or metalloid to those atoms.", "Electrons between the atoms, as in an electride, count as an atom's unless the density has a maximum there.", "The values leave out spin–orbit coupling."], "values": {"mean_charges_e": {"Mg": 1.5, "Ag": -1.93, "Au": -3.3}, "charges_of_unlike_sites_e": {"Mg1": 1.43, "Mg2": 1.5, "Mg3": 1.48, "Mg4": 1.54, "Ag1": -1.52, "Ag2": -2.35}, "mean_basin_volumes_Å3": {"Mg": 7.1, "Ag": 34.9, "Au": 45.1}}, "structure": {"cell": {"a": 4.505, "b": 12.393, "c": 7.522}, "sites": [["Mg", "2a", 0, 0, 0], ["Mg", "4d", 0, 0.1393, 0.3455], ["Mg", "4d", 0, 0.3346, 0.5741], ["Mg", "4d", 0, 0.3588, 0.1522], ["Ag", "2a", 0, 0, 0.6323], ["Ag", "2b", 0, 0.5, 0.8342], ["Au", "4d", 0, 0.2057, 0.8711]], "relaxed_in": "r²SCAN", "starting_structure": "a calculated one from the Alexandria database"}, "ground_state": {"method": "r²SCAN", "program": "our DFT code", "energy_above_hull_meV_per_atom": 25, "magnetic_order": "none"}, "run_times": {"this_property": ["Our DFT code, r²SCAN single point with Bader charges (11 atoms, 480 k-points): 19 s on 16 vCPUs (AMD EPYC)."]}}